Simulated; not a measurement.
{"about": "The threshold displacement energy is the least kinetic energy that one atom of a crystal has to be given for a defect to be left behind. It decides which ions and electrons damage the crystal in plasma etching, ion implantation and electron microscopy, and it depends strongly on the direction of the kick.", "case": "W, bonded to 6 Se, in WSe2 (2H structure), kicked in one direction (about 3° off [−1 0 1 0], 38° from pointing at a bonded neighbour)", "series": ["Displacing W, bonded to 6 Se, in WSe2 (2H structure), as the kick's direction (indexed in hexagonal axes) changes", "Displacing an atom A, bonded to 6 X, in crystals AX2 of the 2H structure, with the kick's direction fixed (about 3° off [−1 0 1 0], 38° from pointing at a bonded neighbour), as the crystal changes"], "method": "Born–Oppenheimer molecular dynamics in r²SCAN, in VASP (plane waves to 300 eV, the PAW files W_sv, Se, the Γ point alone, no spin, and Gaussian smearing of 0.1 eV), in a cell of 150 atoms at the lattice constants of r²SCAN+rVV10. One atom of the relaxed crystal is given the kick, and our own velocity Verlet integrator moves the atoms on VASP's forces. Friction on the half of the atoms that lie farthest from the kick stands in for the rest of the crystal. A trajectory ends once every atom is back on a site of its own element, though not necessarily its first one, or once the damage has stopped changing. What is left is then relaxed, and counts as damage if an atom is still out of place and the cell lies over 0.5 eV above the perfect one. The kick is raised in strides of 20%, or more while no atom gets far, and the first stride that leaves damage is halved. Where an atom first went over 1.8 bonds and came back, at under two thirds of the threshold, the kicks 9.5% on either side are tried too. This is the bulk crystal, in which the next layer stops an atom that would leave a monolayer.", "limits": "The nuclei are classical and start at rest, with no thermal or zero-point motion, which would blur the threshold. The electrons stay in their lowest state without spin, so excited states and doping play no part. The cell as a whole is neutral, though a vacancy and an interstitial in it can take opposite charges. Damage counts as lasting if it's still there at the end, however small the barrier to its healing, so much of it may not survive at room temperature. A stronger kick doesn't always leave more damage, and a narrow window of damage can be missed between the kicks that were tried, or below them.", "tests_of_the_method": "The cell's size, the friction and the rules for ending a trajectory were tested without DFT, on 180 thresholds in eight classical models of Si, diamond, SiC, GaN, CdTe, quartz and MgO, against longer runs in cells of about 4,000 atoms with no friction, and with the damage relaxed in both. Of the thresholds for any damage, 60% were the same and 86% within 20%, but 8% differed by over a factor of 1.5, and those for a vacancy and an interstitial did about as well. In the same models a search in steps of 9.5% found a lower window of damage in a tenth of the cases, a median 30% lower. The PAW files' errors at short range are from two free atoms' energy in r²SCAN, in VASP at 400 eV, less that with all electrons, in PySCF. Of 24 relaxed vacancy–interstitial pairs that were drawn at random (in Al2O3, AlN, GaAs, Ge, MgO, Si3N4, SiC, SiGe, SiO2), and run for 0.5 ps at about 250 K, 24 lasted. ", "lab_check": "In crystals of this sort these thresholds haven't been checked against measurements. In oxides, the same method's least thresholds for O came out 60% and 72% under two measured ones.", "crystal_in_r²SCAN": {"name": "WSe2 (2H structure)", "axes_in_which_directions_are_indexed_Å": {"a": [3.305, 0.0, 0.0], "b": [-1.653, 2.863, 0.0], "c": [0.0, 0.0, 13.18]}, "volume_per_atom_Å³": 20.78, "masses_Da": {"W": 183.84, "Se": 78.97}, "shortest_distance_between_the_supercell's_images_Å": 15.8, "the_struck_atom's_bonds_Å": {"Se": [2.53, 2.53, 2.53, 2.53, 2.53, 2.53]}, "note": "The cell, and so its axes and volume, are r²SCAN+rVV10's.", "the_struck_atom's_Bader_charge": 1.09, "mean_Bader_charges": {"W": 1.09, "Se": -0.55}}, "direction": {"name": "about 3° off [−1 0 1 0], 38° from pointing at a bonded neighbour", "unit_vector": [-0.847, -0.53, -0.039], "atoms_near_its_line": [{"element": "Se", "ahead_Å": 1.84, "aside_Å": 1.74}, {"element": "Se", "ahead_Å": 1.97, "aside_Å": 1.59}, {"element": "W", "ahead_Å": 2.8, "aside_Å": 1.76}, {"element": "W", "ahead_Å": 2.92, "aside_Å": 1.55}, {"element": "Se", "ahead_Å": 4.76, "aside_Å": 2.37}, {"element": "Se", "ahead_Å": 4.77, "aside_Å": 2.34}, {"element": "Se", "ahead_Å": 4.89, "aside_Å": 2.09}]}, "threshold_displacement_energy_in_r²SCAN": {"for_any_lasting_damage": {"eV": 41.0, "between_eV": [39.1, 42.8]}, "for_a_vacancy_and_an_interstitial": {"eV": 41.0, "between_eV": [39.1, 42.8]}, "about": "Each is the middle of the two kicks that it lies between. The second needs an empty site: one that is left over when as many sites as possible are each given an atom of their own, within 0.8 of their shortest bond, or 0.65 for an atom of another element that has a nearer site. The second is usually sought up to three times the first, or 153 eV. The first also counts switched bonds and swapped atoms, if they cost over 0.5 eV. Either counts damage among any of the crystal's elements, and not only the struck one."}, "kicks_tried_in_r²SCAN": [{"kick_eV": 6.91, "outcome": "no damage: the crystal healed", "farthest_move_of_the_struck_atom_Å": 0.84, "most_kinetic_energy_of_another_atom_eV": 1.4, "fs": 67, "steps": 14, "drift_in_energy_as_percent_of_the_kick": 0.3}, {"kick_eV": 11.9, "outcome": "no damage: the crystal healed", "farthest_move_of_the_struck_atom_Å": 1.19, "most_kinetic_energy_of_another_atom_eV": 3.2, "fs": 269, "steps": 50, "drift_in_energy_as_percent_of_the_kick": -0.3}, {"kick_eV": 17.2, "outcome": "no damage: the crystal healed", "farthest_move_of_the_struck_atom_Å": 1.43, "most_kinetic_energy_of_another_atom_eV": 4.6, "fs": 284, "steps": 61, "drift_in_energy_as_percent_of_the_kick": -0.1}, {"kick_eV": 20.6, "outcome": "no damage: the crystal healed", "farthest_move_of_the_struck_atom_Å": 1.55, "most_kinetic_energy_of_another_atom_eV": 5.0, "fs": 285, "steps": 67, "drift_in_energy_as_percent_of_the_kick": -0.2}, {"kick_eV": 24.8, "outcome": "no damage: the crystal healed", "farthest_move_of_the_struck_atom_Å": 1.71, "most_kinetic_energy_of_another_atom_eV": 5.7, "fs": 620, "steps": 119, "drift_in_energy_as_percent_of_the_kick": -0.5}, {"kick_eV": 29.7, "outcome": "no damage: the crystal healed", "farthest_move_of_the_struck_atom_Å": 2.71, "most_kinetic_energy_of_another_atom_eV": 6.7, "fs": 546, "steps": 118, "drift_in_energy_as_percent_of_the_kick": -0.3}, {"kick_eV": 35.7, "outcome": "no damage: the crystal healed", "farthest_move_of_the_struck_atom_Å": 3.64, "most_kinetic_energy_of_another_atom_eV": 7.8, "fs": 1148, "steps": 203, "drift_in_energy_as_percent_of_the_kick": -1.6}, {"kick_eV": 39.1, "outcome": "no damage: the crystal healed", "farthest_move_of_the_struck_atom_Å": 3.98, "most_kinetic_energy_of_another_atom_eV": 8.3, "fs": 1177, "steps": 207, "drift_in_energy_as_percent_of_the_kick": -1.6}, {"kick_eV": 42.8, "outcome": "damage (empty sites: 1 W; atoms between sites or sharing one: 1 Se and 1 W)", "farthest_move_of_the_struck_atom_Å": 4.18, "most_kinetic_energy_of_another_atom_eV": 8.9, "stored_energy_eV": 9.27, "fs": 1608, "steps": 266, "drift_in_energy_as_percent_of_the_kick": -1.5}], "course_of_the_weakest_damaging_kick_in_r²SCAN": {"kick_eV": 42.8, "columns": ["fs", "the struck atom's distance from its site, Å", "its kinetic energy, eV", "the cell's potential energy, eV"], "rows": [[9.85, 0.65, 37.44, 5.19], [13.49, 0.87, 33.01, 8.98], [19.48, 1.2, 24.42, 13.91], [29.39, 1.63, 12.81, 15.44], [41.64, 2.0, 5.81, 17.16], [62.99, 2.4, 2.29, 20.69], [98.83, 2.92, 2.3, 31.29], [140.91, 3.59, 2.2, 28.24], [210.98, 4.0, 0.48, 26.49], [316.95, 4.04, 0.42, 26.07], [474.49, 3.38, 0.97, 22.17], [705.81, 3.26, 0.64, 19.9], [1060.85, 3.17, 0.68, 18.14], [1585.16, 3.04, 0.1, 15.58]], "highest_potential_energy": {"eV": 31.83, "as_percent_of_the_kick": 74, "fs": 106.1, "the_struck_atom's_distance_from_its_site_Å": 3.04}, "most_kinetic_energy_of_another_atom": {"element": "Se", "eV": 8.92, "fs": 36.8}, "closest_approaches_Å": {"Se–Se": 2.04, "Se–W": 1.9, "W–W": 1.98}, "error_of_the_PAW_files_for_two_free_atoms_that_close_as_percent_of_the_kick": {"Se–Se": 0.0, "Se–W": 0.0, "W–W": 0.6}}, "what_it_leaves_in_r²SCAN": {"kick_eV": 42.8, "the_struck_atom_ends": "sharing a site of Se with an atom of Se, 3.2 Å from its start", "empty_sites": [{"element": "W", "from_the_struck_atom's_site_Å": 0.0}], "atoms_out_of_place": 2, "those_atoms": [{"atom": "the struck W (number 0)", "moved_Å": 3.21, "nearest_site": "Se", "from_that_site_Å": 1.11, "from_the_nearest_empty_site_or_its_periodic_image_Å": 3.21, "shares_that_site_with_number": 63, "neighbours_Å": [["Se", 2.24], ["Se", 2.52], ["W", 2.54], ["W", 2.54], ["Se", 2.58], ["Se", 2.59], ["W", 3.14], ["Se", 3.5]]}, {"atom": "another Se (number 63)", "moved_Å": 1.15, "nearest_site": "Se", "from_that_site_Å": 1.15, "from_the_nearest_empty_site_or_its_periodic_image_Å": 2.52, "shares_that_site_with_number": 0, "neighbours_Å": [["W", 2.24], ["Se", 2.76], ["Se", 2.78], ["Se", 2.92]]}], "atoms_that_took_a_like_atom's_site": 0, "stored_energy_eV": 9.27, "stored_as_percent_of_the_kick": 22}, "energies_by_method": {"about": "Single points in VASP, without spin, on the r²SCAN structures from the kick of 42.8 eV, each less the perfect cell's energy in the same method. They show how far the methods agree on the energies behind the threshold, and aren't thresholds themselves.", "potential_energy_of_its_highest_frame": {"r²SCAN": {"eV": 31.83}, "PBEsol": {"eV": 29.7, "percent_over_r²SCAN": -6.7}, "RPBE": {"eV": 30.7, "percent_over_r²SCAN": -3.6}, "HSE06": {"eV": 32.94, "percent_over_r²SCAN": 3.5}, "with_other_settings": {"r²SCAN on four k-points": {"eV": 31.8, "percent_over_r²SCAN": -0.1}, "r²SCAN at 500 eV, with the PAW files W_sv_GW, Se_GW": {"eV": 31.73, "percent_over_r²SCAN": -0.3}}, "the_methods_agree_on_its_sign": true}, "energy_stored_in_the_relaxed_damage": {"r²SCAN": {"eV": 9.27}, "PBEsol": {"eV": 8.8, "percent_over_r²SCAN": -5.1}, "RPBE": {"eV": 9.12, "percent_over_r²SCAN": -1.7}, "HSE06": {"eV": 9.88, "percent_over_r²SCAN": 6.5}, "with_other_settings": {"r²SCAN on four k-points": {"eV": 9.28, "percent_over_r²SCAN": 0.1}, "r²SCAN at 500 eV, with the PAW files W_sv_GW, Se_GW": {"eV": 9.21, "percent_over_r²SCAN": -0.7}}, "the_methods_agree_on_its_sign": true}, "spin": "In r²SCAN, a start from parallel moments on the atoms around the damage finds no lower state with spin."}, "projectiles_from_r²SCAN's_threshold_for_any_damage": {"about": "The least energy with which each could hand a free atom of this element 41.0 eV, in one head-on collision. These aren't a real ion's thresholds: it loses energy on its way in and pushes on several atoms at once, but in a compound can hand on more by way of another element's atom.", "ions_eV": {"H": 1890.0, "He": 492.0, "B": 195.0, "F": 121.0, "Ar": 69.9, "As": 49.8, "Xe": 42.2}, "electron_keV": 1430.0}, "structures": {"about": "Lengths are in Å, positions are Cartesian, and atoms are counted from 0.", "primitive_cell": {"symbols": ["W", "W", "Se", "Se", "Se", "Se"], "cell": [[3.3054, 0.0, 0.0], [-1.6527, 2.8625, 0.0], [0.0, 0.0, 13.1797]], "positions": [[0.0, 1.9084, 3.2949], [1.6527, 0.9542, 9.8848], [0.0, 1.9084, 8.2177], [1.6527, 0.9542, 4.962], [1.6527, 0.9542, 1.6278], [0.0, 1.9084, 11.5519]]}, "struck_atom_of_the_primitive_cell": 0, "supercell_in_primitive_vectors": [[3, 2, -1], [2, 3, 1], [5, 0, 0]], "struck_atom_of_the_supercell": {"number": 0, "starts_at": [0.0, 1.909, 3.295]}, "supercell_after_the_kick_of_42.8_eV": {"symbols": ["W", "W", "Se", "Se", "Se", "Se", "W", "W", "Se", "Se", "Se", "Se", "W", "W", "Se", "Se", "Se", "Se", "W", "W", "Se", "Se", "Se", "Se", "W", "W", "Se", "Se", "Se", "Se", "W", "W", "Se", "Se", "Se", "Se", "W", "W", "Se", "Se", "Se", "Se", "W", "W", "Se", "Se", "Se", "Se", "W", "W", "Se", "Se", "Se", "Se", "W", "W", "Se", "Se", "Se", "Se", "W", "W", "Se", "Se", "Se", "Se", "W", "W", "Se", "Se", "Se", "Se", "W", "W", "Se", "Se", "Se", "Se", "W", "W", "Se", "Se", "Se", "Se", "W", "W", "Se", "Se", "Se", "Se", "W", "W", "Se", "Se", "Se", "Se", "W", "W", "Se", "Se", "Se", "Se", "W", "W", "Se", "Se", "Se", "Se", "W", "W", "Se", "Se", "Se", "Se", "W", "W", "Se", "Se", "Se", "Se", "W", "W", "Se", "Se", "Se", "Se", "W", "W", "Se", "Se", "Se", "Se", "W", "W", "Se", "Se", "Se", "Se", "W", "W", "Se", "Se", "Se", "Se", "W", "W", "Se", "Se", "Se", "Se"], "cell": [[6.6108, 5.7251, -13.1797], [1.6527, 8.5876, 13.1797], [16.5269, 0.0, 0.0]], "positions": [[-2.55, 0.43, 4.57], [1.68, 0.94, 9.96], [0.05, 1.94, 8.36], [1.78, 0.8, 5.0], [1.54, 0.96, 1.76], [0.01, 1.91, 11.61], [3.3, 1.87, 3.32], [4.97, 0.96, 9.9], [3.3, 1.91, 8.26], [4.95, 0.92, 4.96], [4.91, 0.93, 1.62], [3.34, 1.91, 11.59], [1.63, 4.79, 3.32], [3.31, 3.82, 9.92], [1.65, 4.77, 8.26], [3.27, 3.79, 4.97], [3.23, 3.77, 1.66], [1.68, 4.79, 11.6], [6.56, 1.89, 3.28], [8.27, 0.96, 9.88], [6.61, 1.91, 8.22], [8.22, 0.95, 4.93], [8.17, 0.94, 1.59], [6.63, 1.91, 11.55], [4.91, 4.74, 3.29], [6.62, 3.82, 9.88], [4.95, 4.77, 8.23], [6.59, 3.8, 4.94], [6.54, 3.79, 1.6], [4.98, 4.78, 11.56], [3.27, 7.6, 3.27], [4.96, 6.69, 9.89], [3.3, 7.64, 8.23], [4.94, 6.66, 4.94], [4.91, 6.63, 1.6], [3.32, 7.65, 11.56], [9.85, 1.87, 3.21], [11.58, 0.96, 9.9], [9.93, 1.91, 8.22], [11.47, 0.9, 5.0], [11.36, 0.84, 1.44], [9.92, 1.91, 11.55], [8.21, 4.75, 3.24], [9.92, 3.82, 9.88], [8.27, 4.77, 8.21], [9.9, 3.82, 4.87], [9.85, 3.8, 1.56], [8.27, 4.78, 11.54], [6.57, 7.59, 3.24], [8.27, 6.68, 9.88], [6.61, 7.64, 8.22], [8.24, 6.66, 4.9], [8.22, 6.65, 1.57], [6.62, 7.64, 11.55], [4.89, 10.46, 3.22], [6.61, 9.55, 9.89], [4.96, 10.5, 8.23], [6.6, 9.51, 4.87], [6.57, 9.48, 1.57], [4.96, 10.49, 11.56], [12.75, 2.04, 3.05], [14.88, 0.96, 9.93], [13.24, 1.91, 8.25], [15.68, 1.43, 5.62], [14.82, 0.91, 2.24], [13.22, 1.91, 11.58], [11.53, 4.82, 3.19], [13.23, 3.82, 9.91], [11.59, 4.77, 8.22], [13.19, 3.82, 4.81], [13.23, 3.92, 1.48], [11.56, 4.78, 11.55], [9.9, 7.61, 3.23], [11.57, 6.68, 9.88], [9.92, 7.64, 8.21], [11.53, 6.67, 4.9], [11.54, 6.71, 1.54], [9.92, 7.63, 11.54], [8.3, 10.42, 3.2], [9.92, 9.54, 9.88], [8.26, 10.51, 8.23], [9.9, 9.5, 4.91], [9.93, 9.49, 1.54], [8.27, 10.49, 11.56], [6.52, 12.85, 3.07], [8.27, 12.41, 9.91], [6.62, 13.37, 8.25], [8.26, 12.33, 4.85], [8.37, 12.34, 1.49], [6.61, 13.35, 11.58], [14.88, 4.87, 3.22], [16.54, 3.85, 9.96], [14.89, 4.76, 8.26], [16.49, 4.02, 4.99], [16.47, 3.77, 1.71], [14.86, 4.79, 11.59], [13.18, 7.64, 3.24], [14.88, 6.68, 9.9], [13.23, 7.63, 8.23], [14.82, 6.72, 4.93], [14.86, 6.75, 1.56], [13.21, 7.64, 11.54], [11.56, 10.45, 3.24], [13.23, 9.55, 9.88], [11.57, 10.5, 8.22], [13.2, 9.52, 4.92], [13.22, 9.54, 1.58], [11.57, 10.49, 11.55], [9.98, 13.3, 3.26], [11.57, 12.41, 9.9], [9.92, 13.37, 8.25], [11.58, 12.33, 4.94], [11.6, 12.37, 1.58], [9.93, 13.34, 11.59], [16.5, 7.64, 3.27], [18.19, 6.69, 9.91], [16.53, 7.63, 8.24], [18.15, 6.7, 4.96], [18.14, 6.64, 1.61], [16.53, 7.65, 11.57], [14.86, 10.48, 3.27], [16.53, 9.55, 9.89], [14.88, 10.5, 8.22], [16.5, 9.53, 4.94], [16.5, 9.53, 1.6], [14.88, 10.5, 11.55], [13.21, 13.33, 3.28], [14.88, 12.41, 9.89], [13.22, 13.36, 8.23], [14.85, 12.38, 4.95], [14.85, 12.39, 1.6], [13.23, 13.36, 11.56], [18.15, 10.46, 3.27], [19.83, 9.55, 9.89], [18.18, 10.5, 8.23], [19.81, 9.5, 4.93], [19.78, 9.47, 1.59], [18.18, 10.5, 11.56], [16.48, 13.35, 3.27], [18.18, 12.4, 9.89], [16.53, 13.36, 8.22], [18.12, 12.37, 4.93], [18.1, 12.36, 1.61], [16.53, 13.36, 11.55], [19.76, 13.31, 3.26], [21.49, 12.41, 9.9], [19.84, 13.36, 8.24], [21.39, 12.34, 5.02], [21.3, 12.28, 1.45], [19.83, 13.36, 11.56]]}}, "run_times": ["r²SCAN+rVV10 relaxation of the crystal's own cell in VASP (6 atoms): 767 s on 16 vCPUs (AMD EPYC).", "r²SCAN relaxation in VASP (150 atoms): 704 s on 32 vCPUs (AMD EPYC).", "a leg of a r²SCAN trajectory in VASP, 12 runs (150 atoms): 1,257 to 7,262 s each on 32 vCPUs (AMD EPYC, Intel Xeon).", "r²SCAN relaxation after a trajectory, in VASP (150 atoms): 796 s on 32 vCPUs (Intel Xeon).", "single points in VASP (r²SCAN, PBEsol, RPBE), 3 runs (150 atoms): 282 to 449 s each on 32 vCPUs (AMD EPYC).", "single point in VASP (r²SCAN), 7 runs (150 atoms): 354 to 1,896 s each on 32 vCPUs (AMD EPYC, Intel Xeon).", "single points in VASP (r²SCAN, HSE06), 3 runs (150 atoms): 3,413 to 4,561 s each on 32 vCPUs (AMD EPYC, Intel Xeon).", "r²SCAN single point in VASP, with Bader's charges by critic2 (150 atoms): 245 s on 32 vCPUs (AMD EPYC)."]}